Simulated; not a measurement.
{"formula": "GaAlO2", "space_group": "R-3m", "property": "band gap", "method": {"name": "HSE06, without phonons or spin–orbit coupling", "program": "dft", "known_error": "In our tests HSE06 closed several narrow gaps, of up to 0.3 eV, and an optical one of 0.75 eV. A zero can also be false where the real crystal has a lower symmetry."}, "notes": ["The calculation keeps the crystal's symmetry, so it could miss a gap that needs orbitals or charges to order, or atoms to pair."], "caution": "The crystal's structure or ground state is in some doubt; see the notes after the results.", "values": {"band_gap_eV": 0.0}, "structure": {"cell": {"a": 2.801, "c": 18.183}, "sites": [["Ga", "3a", 0, 0, 0], ["Al", "3b", 0, 0, 0.5], ["O", "6c", 0, 0, 0.1128]], "relaxed_in": "r²SCAN", "starting_structure": "a calculated one from the Alexandria database"}, "ground_state": {"method": "r²SCAN", "program": "dft", "energy_above_hull_meV_per_atom": 97, "band_gap_eV": 0.0, "magnetic_order": "none"}, "notes_on_the_results": {"notes": ["The bands touch, cross or nearly do, so any gap is under 0.05 eV.", "The band edges aren't followed once the gap has closed, so how far the bands overlap or have crossed is unknown.", "The remaining notes are on the crystal's structure and ground state.", "The ground state's bands, in r²SCAN, touch or overlap only slightly, and that functional can close a real gap."]}, "run_times": {"this_property": ["HSE06 single point with band energies (4 atoms, 432 k-points, bands at 4 k-points): 10 s on 16 vCPUs (AMD EPYC)."]}}